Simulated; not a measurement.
{"formula": "Ag2PdF4", "space_group": "I4/mmm", "property": "electronic permittivity and Born charges", "method": {"name": "HSE06 perturbation theory, with the ions held, on the structure from r²SCAN", "program": "dft", "known_error": "In our tests of HSE06 on 19 crystals without moments, the electronic permittivity was typically 2% from the measured one, and at worst 35% too low."}, "notes": ["The indices and the reflectance, at normal incidence, hold well below the gap and above the vibrations, and the polarisability is by Clausius and Mossotti's relation. A single permittivity is a mean over directions, and the single index and the reflectance follow from the mean electronic permittivity. The principal indices are listed lowest first, and the birefringence is their spread.", "Tensors have x along a and y in the plane of a and b, and a Born tensor is that of the atom at its site's listed position, with a row for each direction of the field.", "The structure's stability wasn't tested in HSE06.", "The remaining notes are on the crystal's structure and ground state.", "r²SCAN puts Cu's and Ag's filled d levels too high, so such a compound's gap is typically 1 to 2 eV too narrow, and can close."], "caution": "The crystal's structure or ground state is in some doubt; see the notes after the results.", "structure": {"cell": {"a": 5.867, "c": 6.097}, "sites": [["Ag", "4d", 0, 0.5, 0.25], ["Pd", "2a", 0, 0, 0], ["F", "8h", 0.2377, 0.2377, 0]], "relaxed_in": "r²SCAN", "starting_structure": "a calculated one, made by putting other elements into a structure from the Materials Project or the Crystallography Open Database and relaxing it with the learned potential PET-OMat"}, "values": {"electronic_permittivity": 2.93, "refractive_index": 1.71, "principal_refractive_indices": [1.675, 1.731, 1.731], "birefringence": 0.057, "reflectance_below_the_gap": 0.069, "electronic_polarisability_Å3_per_formula_unit": 9.82, "electronic_permittivity_tensor": [[3.0, 0, 0], [0, 3.0, 0], [0, 0, 2.8]], "born_charges_e": [{"site": "Ag", "mean": 1.42, "tensor": [[1.43, 0, 0], [0, 1.43, 0], [0, 0, 1.41]]}, {"site": "Pd", "mean": 1.63, "tensor": [[2.27, 0, 0], [0, 2.27, 0], [0, 0, 0.35]]}, {"site": "F", "mean": -1.12, "tensor": [[-1.28, -0.13, 0], [-0.13, -1.28, 0], [0, 0, -0.79]]}]}, "ground_state": {"method": "r²SCAN", "program": "dft", "energy_above_hull_meV_per_atom": 39, "magnetic_order": "none"}, "notes_on_the_results": {"notes": ["The remaining notes are on the crystal's structure and ground state.", "The crystal's relaxation moved far from the starting structure.", "The crystal's relaxation began in space group Cmce with 14 atoms in the primitive cell, and ended within 0.03 Å of the higher symmetry of space group I4/mmm.", "The crystal lies 39 meV per atom above another structure of this formula, one built by analogy with a form of Ag₂NiF₄, in space group P2_1/c."]}, "run_times": {"this_property": ["HSE06 single point (7 atoms, 45 k-points): 8 s on 16 vCPUs (AMD EPYC).", "HSE06 DFPT permittivity and Born charges with their ground state (7 atoms, 45 k-points, further k-points of its own for the field's response): 28 s on 16 vCPUs (AMD EPYC).", "Together these used 9.6 vCPU-minutes."]}}